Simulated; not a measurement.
{"subject": "Diffusion of one Al adatom at a B step (with a triangular microfacet), with Bi in every second site of its edge, of Al(111)", "series": ["Al adatoms at a B step (with a triangular microfacet) of Al(111), with a solute in its edge, in which the solute changes"], "substrate": "The cell has Al₉₄Bi₂ and one adatom, in 11.28 × 13.23 Å at 90°, and is 25.3 Å high. It was cut from the fcc crystal (a = 3.990 Å in r²SCAN+rVV10), with close-packed rows along x, and its lowest 48 atoms are held. The slab is the vicinal (3 3 2) face, whose straight steps have no kinks and lie only five or six rows apart. The added element's arrangement is a chosen model, and wasn't compared with others, such as mixed, clustered or misfitted ones. The clean slab was relaxed in each semilocal method, also from one random shake, which found nothing lower by over 0.02 eV. No other reconstruction was tried, whatever the real face does.", "method": {"r²SCAN+rVV10": "Plane-wave PAW in the DFT code, with a cutoff of 450 eV (the middle of a smooth one), 3 × 3 k-points centred on Γ, Gaussian smearing of 0.15 eV extrapolated to zero, and a dipole correction. Sites and saddles were run without spin, unless a test of each found a lower magnetic state. Each site and saddle is converged to 0.03 eV/Å on DFT's own forces, and each saddle's DFT curvature along its path is negative or nearly zero, unless a doubt says otherwise. Forces had an SCF tolerance of 1e-6 eV an atom, which is looser than the default. Each energy had the default, and the program's search for lower electronic states.", "PBEsol": "Converged in the same way at its own lattice constant (+0.6%), with a cutoff of 420 eV. r²SCAN+rVV10's points didn't give its barriers, so it had a search of its own, from those paths.", "RPBE": "Converged in the same way at its own lattice constant (+1.9%), with a cutoff of 420 eV. Its points began at r²SCAN+rVV10's, and it had no search of its own for other sites or paths.", "search": "The learned potential PET-MAD-S v1.6.0 and then PET-OMAD-S v1.0.0, corrected to this case's 54 r²SCAN+rVV10 points, proposed the structures. From 23 unlike places it found 5 sites and traced 2 paths between sites. Exchange with the surface's atoms isn't covered. Every energy here is DFT's, but which sites a saddle joins, and the stability of each point in other directions, rest on that corrected potential.", "left_out": "The energies have no zero-point or thermal part, and no spin–orbit coupling. The cell is neutral, and the surface has no defects but those named."}, "known_errors": ["Against 5 measured barriers along steps, r²SCAN+rVV10's median error is 35% (0.27 eV), and against 10 measured Ehrlich–Schwoebel barriers it is 0.15 eV (120% of their mean size), with 0.68 eV the worst. PBEsol's are 39% and 136%, and RPBE's 30% and 98%. Always guessing the median measured value would err by 18% and 0.05 eV (44%), so both miss our marks. It was noticed afterwards that one measured descent probably counts from a trap at the step's brink. Counted so, r²SCAN+rVV10's median error falls to 0.10 eV (85%), which still misses. Real steps have kinks, at which descent can be easier. On flat faces, mostly of metals, r²SCAN+rVV10's barriers have a median error of 26% against 87 measurements, which misses our mark of 20%.", "Against 26 measured adsorption energies of metal atoms, nearly all on metals, r²SCAN+rVV10's median error is 26% (0.53 eV; always guessing the measured median gives 15%), and it binds too strongly in 21. That misses our mark of 10%.", "A harder search from other starts, begun on another potential, was made for 7 random cases of this sort (1 slower one had not ended, and may do worse). It changed none of 27 barriers by over 0.03 eV, and 1 more had a value in only one of the searches. Rearranged structures are only met by chance, and it met one over 0.1 eV below the usual search's lowest in none of those cases.", "In 4 random cases at steps, one more layer with a finer k-mesh and more vacuum changed barriers by a mean of 0.02 eV (4% of their mean size) and at most 0.05 eV, and adsorption energies by a mean of 0.01 eV (1% or less of their mean size) and at most 0.01 eV. It changed one case's Ehrlich–Schwoebel barriers by more, from +0.09 to -0.06 eV by a hop, and from -0.07 to -0.16 by exchange. Wider terraces weren't tried. "], "meanings": "An adsorption energy is from the clean slab and the free atom, and is negative where the atom binds. The terrace's hop runs along the step, between the first and second rows behind the edge's own. A barrier for descending counts from the lowest site at the brink, or from the terrace's if the brink has none. An Ehrlich–Schwoebel barrier is the descent's saddle less that of the terrace's hop. In an exchange the adatom takes the place of an atom of the edge, and pushes it out to the step's foot. Exchange on the terrace and along the foot isn't covered, though on some (100) faces it is the terrace's easier move.", "doubts": ["Some of these results are doubtful; see the notes after them."], "energies_eV": {"barrier for hopping on the terrace": {"r²SCAN+rVV10": 0.145, "PBEsol": 0.089}, "adsorption energy in the rearranged structure": {"r²SCAN+rVV10": -4.284}}, "not_found": ["The barrier for hopping on the terrace isn't given in RPBE, as it only repeated the leading method's site, and has a lower one of its own.", "r²SCAN+rVV10 has no barrier for hopping along the step's foot, as the paths that were tried lead down into a rearranged structure.", "PBEsol has no barrier for hopping along the step's foot, as the paths that were tried lead down into a rearranged structure.", "r²SCAN+rVV10 has no barrier for descending by a hop, as the paths that were tried lead down into a rearranged structure.", "PBEsol has no barrier for descending by a hop, as the paths that were tried lead down into a rearranged structure."], "sites_and_saddles_in_r²SCAN+rVV10": {"terrace site": {"nearest_neighbours_A": "1 Al at 2.67, 2 Al at 2.75, 1 Bi at 2.89", "distance_beyond_the_edge's_row_A": -3.15, "height_over_the_edge's_row_A": 2.32, "most_displaced_atom_of_the_slab": "Bi, by 1.21 Å, with its neighbours 1 Al at 2.89, 2 Al at 2.97, 2 Al at 3.07 Å", "adatom's_Hirshfeld_moment_muB": 0.0, "change_in_the_work_function_eV": 0.08, "atoms_around_the_adatom_A": "Al 0.00 0.00 0.00; Al 0.00 -1.23 -2.37; Al -1.46 1.12 -2.05; Al 1.47 1.12 -2.05; Bi 0.01 2.89 -0.17; Al -2.85 -1.22 -2.43; Al 2.85 -1.22 -2.43"}, "saddle on the terrace": {"energy_over_the_terrace_site_eV": 0.145, "nearest_neighbours_A": "1 Al at 2.65, 1 Al at 2.69, 1 Al at 2.73", "distance_beyond_the_edge's_row_A": -4.13, "height_over_the_edge's_row_A": 2.22, "most_displaced_atom_of_the_slab": "Bi, by 1.27 Å, with its neighbours 1 Al at 2.84, 1 Al at 2.86, 1 Al at 3.03, 1 Al at 3.04 Å", "adatom's_Hirshfeld_moment_muB": 0.0, "change_in_the_work_function_eV": 0.11, "adatom's_rough_share_of_the_motion_along_the_path": 0.51, "atoms_around_the_adatom_A": "Al 0.00 0.00 0.00; Al -1.44 -0.32 -2.20; Al 1.59 -0.29 -2.14; Al 0.09 2.04 -1.81; Al 0.09 -2.61 -2.56; Al -2.80 2.03 -1.76; Bi -1.34 3.68 0.04; Al 2.89 2.18 -1.74"}, "rearranged structure": {"energy_over_the_terrace_site_eV": -1.48, "nearest_neighbours_A": "1 Al at 2.72, 1 Al at 2.77, 1 Al at 2.80, 2 Al at 2.81, 2 Al at 2.82, 1 Al at 2.88, 1 Al at 2.90", "distance_beyond_the_edge's_row_A": -2.31, "height_over_the_edge's_row_A": 0.19, "most_displaced_atom_of_the_slab": "Al, by 2.85 Å, with its neighbours 1 Al at 2.65, 1 Al at 2.75, 2 Al at 2.77, 1 Al at 2.80, 1 Al at 2.85, 1 Al at 2.88, 1 Bi at 2.91 Å", "adatom's_Hirshfeld_moment_muB": 0.0, "change_in_the_work_function_eV": 0.03, "atoms_around_the_adatom_A": "Al 0.00 0.00 0.00; Al 1.34 2.34 0.32; Al -1.43 2.35 0.35; Al -2.80 -0.07 -0.05; Al -1.39 -2.40 -0.45; Al 1.41 -2.39 -0.46; Al 0.02 -1.11 -2.59; Al 2.82 -0.03 -0.06; Al -1.39 1.27 -2.18; Al 1.43 1.27 -2.19; Al -2.80 -1.15 -2.62; Al 2.84 -1.15 -2.63; Al 0.01 3.67 -1.77"}}, "clean_surface": {"work_function_eV": {"r²SCAN+rVV10": 4.06, "PBEsol": 4.04, "RPBE": 3.9}}, "free_atom": {"moment_muB": {"r²SCAN+rVV10": 1.0, "PBEsol": 1.0, "RPBE": 1.0}}, "notes_on_the_results": {"doubts": ["In r²SCAN+rVV10 and PBEsol a path between sites leads down into a rearranged structure, on the corrected potential. It wasn't counted as a hop, so the atom may well sink or react before it hops, and no rates are given."]}, "run_times": ["r²SCAN+rVV10 relaxation of a bulk metal in the DFT code (1 atoms): 7 s on 8 vCPUs (AMD EPYC).", "r²SCAN+rVV10 relaxation of a clean slab (96 atoms): 161 s on 16 vCPUs (AMD EPYC).", "search for sites and paths on the learned potential PET-MAD-S v1.6.0 (97 atoms): 685 s on 8 vCPUs (Intel Xeon).", "r²SCAN+rVV10 single points that steer the search in the DFT code, 10 runs (97 atoms): 9 to 19 s each on one H100.", "search for sites and paths on the learned potential PET-OMAD-S v1.0.0, corrected to the DFT points so far, 14 runs (97 atoms): 96 to 1,213 s each on 8 vCPUs (AMD EPYC, Intel Xeon).", "r²SCAN+rVV10 points that settle a minimum, and its search for lower states, in the DFT code, 3 runs (97 atoms): 25 to 30 s each on one H100.", "r²SCAN+rVV10 points that settle a saddle, and its search for lower states, in the DFT code, 4 runs (97 atoms): 21 to 44 s each on one H100.", "r²SCAN+rVV10 single point of a clean slab, with the search for lower states, in the DFT code (96 atoms): 18 s on one H100.", "r²SCAN+rVV10 states of a free atom in the DFT code (1 atoms): 222 s on 8 vCPUs (AMD EPYC).", "r²SCAN+rVV10 single points for the adatom's vibrations in the DFT code, 2 runs (97 atoms): 20 to 21 s each on one H100.", "PBEsol relaxation of a bulk metal in the DFT code (1 atoms): 5 s on 8 vCPUs (AMD EPYC).", "PBEsol relaxation of a clean slab, 2 runs (96 atoms): 10 to 17 s each on one H100.", "PBEsol single point of a clean slab, with the search for lower states, in the DFT code (96 atoms): 15 s on one H100.", "PBEsol states of a free atom in the DFT code (1 atoms): 65 s on 8 vCPUs (AMD EPYC).", "PBEsol points that settle a minimum, and its search for lower states, in the DFT code, 7 runs (97 atoms): 18 to 29 s each on one H100.", "PBEsol points that settle a saddle, and its search for lower states, in the DFT code, 7 runs (97 atoms): 22 to 70 s each on one H100.", "PBEsol single points that steer the search in the DFT code, 5 runs (97 atoms): 10 to 17 s each on one H100.", "RPBE relaxation of a bulk metal in the DFT code (1 atoms): 6 s on 8 vCPUs (AMD EPYC).", "RPBE relaxation of a clean slab, 2 runs (96 atoms): 14 to 25 s each on one H100.", "RPBE single point of a clean slab, with the search for lower states, in the DFT code (96 atoms): 15 s on one H100.", "RPBE states of a free atom in the DFT code (1 atoms): 41 s on 8 vCPUs (AMD EPYC).", "RPBE points that settle a minimum, and its search for lower states, in the DFT code (97 atoms): 21 s on one H100.", "RPBE points that settle a saddle, and its search for lower states, in the DFT code, 2 runs (97 atoms): 24 to 44 s each on one H100."]}